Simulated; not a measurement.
{"material": "amorphous Al₆₅Ge₂₂P₈Si₅ oxide", "family": "silicate glasses and oxynitrides", "design": {"base": "Al", "second": "Si", "second_percent": 5, "third": "P", "third_percent": 8, "fourth": "Ge", "fourth_percent": 22, "nitrogen": 0}, "nominal_atomic_percent": {"Al": 23.94, "Ge": 8.1, "O": 63.17, "P": 2.95, "Si": 1.84}, "method": "One cell of this glass, which learned potentials quenched from the melt and DFT then relaxed. One cell's values scatter about the glass's. Springs kept the hot anions from pairing. So fast a quench leaves more disorder than a real glass has, and the composition may really crystallise or unmix. VASP then calculated the cells in r²SCAN+rVV10 at one k-point, without spin. A cell counts as relaxed if no force is over 0.15 eV/Å. A learned potential proposes how the ions follow a strain or a field, and directions in which it slides are pinned. That can leave one cell's modulus a fifth too high. The moduli are Voigt's averages, an upper bound. Neighbours are counted within 1.32 times the cation's usual distance to its three nearest anions, and their means are over the cations. The mean bond length averages each kind of bond's median. The formation energy is from the elements' crystals and molecules, whose runs had their own cutoff and k-meshes, with no correction. The electrons' responses are plain r²SCAN's. The spectrum is of independent electrons on a finer mesh, with the empty bands raised by HSE06's shift. Tauc's line is fitted where α is 30,000 to 100,000 per cm, and no gap is given where it ends well below the cells' lowest transitions. The index is at 633 nm, from ε∞ in a finite field, with that spectrum's dispersion.", "check_against_measurements": {"summary": "Against measurements on dense films and bulk glasses of oxides and oxynitrides, this method's mean error, and its root-mean-square error in a change, were: density 1% low and 5% (45 cases); Young's modulus 18% low and 21% (29 cases); index 1% high and 3% (34 cases); dielectric constant κ 3% low and 37% (76 cases); Tauc gap 13% low and 23% (31 cases, and 1 with no value). Over amorphous materials of all sorts, they were 1% high and 2% for 50 bond lengths, and 1% high and 13% for 53 coordination numbers. No formation energy or thermal conductivity was compared.", "properties": {"density": {"bar": "met", "least_change_taken_as_resolved": "12%"}, "Young's modulus": {"bar": "missed, with an error in a change of 21% (23% among films), against a bar of 11% and 64% for predicting no change", "least_change_taken_as_resolved": "26%"}, "refractive index": {"bar": "missed, with an error in a change of 4.1% among films, against a bar of 3.5% and 19% for predicting no change", "least_change_taken_as_resolved": "7%"}, "dielectric constant κ": {"bar": "missed, with an error in a change of 37% (45% among films), against a bar of 15% and 90% for predicting no change", "least_change_taken_as_resolved": "45%"}, "Tauc gap": {"bar": "missed, with an error in a change of 23%, against a bar of 9% and 39% for predicting no change", "least_change_taken_as_resolved": "26%"}, "mean bond length": {"bar": "missed, with an error in a change of 2.7% among films, against a bar of 2% and 22% for predicting no change", "least_change_taken_as_resolved": "4%"}, "mean coordination number": {"bar": "missed, with an error in a change of 13% (15% among films), against a bar of 10% and 69% for predicting no change", "least_change_taken_as_resolved": "17%"}}}, "atoms_in_the_cell": {"Al": 23, "Ge": 8, "O": 62, "P": 3, "Si": 2}, "density_g_per_cm3": 3.336, "youngs_modulus_gpa": 114.003, "mean_coordination": 4.5, "mean_bond_length_angstrom": 1.774, "formation_energy_ev_per_atom": -2.759, "static_dielectric_constant": 7.91, "refractive_index": 1.654, "tauc_gap_ev": 5.747, "bulk_modulus_gpa": 91.269, "shear_modulus_gpa": 44.125, "electronic_dielectric_constant": 2.694, "hse06_gap_between_levels_at_gamma_ev": 5.173, "failures": [], "structure_from_the_learned_potential": {"cubic_cell_side_angstrom": 10.535, "positions_angstrom": {"Al": [[4.739, 4.326, 6.038], [10.032, 1.772, 2.234], [4.197, 2.81, 8.85], [2.21, 0.902, 3.61], [5.174, 2.476, 4.128], [6.669, 0.751, 9.232], [6.966, 2.604, 7.228], [8.699, 6.925, 9.696], [1.436, 3.25, 8.466], [6.482, 5.481, 3.439], [10.307, 9.271, 8.479], [8.745, 9.774, 0.836], [1.665, 8.414, 4.379], [6.285, 8.114, 9.943], [0.695, 6.414, 8.897], [4.602, 7.047, 5.855], [10.221, 4.356, 0.437], [6.18, 5.234, 8.376], [9.172, 6.794, 2.155], [0.847, 9.385, 1.652], [2.351, 3.191, 2.207], [5.668, 9.828, 7.21], [2.361, 4.91, 0.013]], "Ge": [[6.737, 8.134, 4.311], [2.691, 8.927, 7.242], [4.558, 1.653, 0.993], [3.192, 8.071, 10.261], [3.166, 1.321, 6.457], [8.404, 3.25, 4.54], [9.285, 1.581, 9.737], [8.861, 5.283, 6.777]], "O": [[9.539, 2.72, 0.721], [9.128, 8.913, 7.272], [2.825, 1.936, 8.031], [1.929, 7.023, 3.294], [3.381, 5.516, 5.77], [2.986, 8.161, 5.648], [5.52, 4.502, 9.968], [1.273, 9.692, 7.711], [0.677, 4.722, 9.495], [7.64, 7.04, 3.093], [5.578, 3.071, 1.512], [4.801, 7.817, 0.3], [3.642, 8.229, 8.516], [5.328, 3.491, 7.658], [2.026, 0.773, 5.323], [1.264, 4.183, 1.189], [9.775, 10.373, 9.689], [9.154, 5.802, 0.572], [10.172, 0.174, 1.581], [5.383, 5.85, 6.931], [5.73, 8.471, 6.113], [3.737, 4.72, 1.205], [6.235, 0.934, 7.389], [7.9, 2.067, 8.674], [6.227, 1.202, 3.502], [9.46, 3.973, 5.789], [6.054, 5.496, 1.702], [3.915, 10.291, 6.941], [7.024, 2.652, 5.475], [8.602, 6.722, 5.8], [3.67, 1.965, 3.149], [7.912, 8.314, 0.113], [5.339, 4.24, 4.297], [9.511, 5.973, 8.241], [8.078, 9.057, 4.907], [7.89, 4.467, 3.447], [7.613, 9.987, 2.288], [2.172, 6.616, 10.168], [0.119, 8.437, 5.122], [0.854, 5.816, 5.144], [2.099, 4.487, 3.493], [5.133, 1.616, 9.802], [2.955, 2.162, 0.742], [6.956, 6.654, 9.125], [2.988, 3.994, 9.216], [5.613, 9.306, 3.515], [5.259, 0.112, 1.485], [1.633, 6.625, 7.447], [1.815, 9.743, 3.176], [10.331, 7.811, 9.486], [9.133, 1.983, 3.668], [5.568, 6.766, 4.359], [9.991, 8.294, 1.748], [1.522, 3.992, 6.892], [10.387, 5.683, 2.914], [1.154, 1.994, 2.77], [0.11, 2.224, 8.854], [4.211, 2.499, 5.666], [7.533, 4.411, 7.543], [7.789, 0.688, 0.1], [2.154, 9.23, 0.466], [6.142, 9.549, 8.916]], "P": [[1.199, 5.698, 3.629], [6.256, 10.452, 2.698], [5.242, 4.504, 0.941]], "Si": [[9.208, 8.283, 5.805], [1.87, 5.441, 6.372]]}}, "structure_relaxed_by_dft": {"cubic_cell_side_angstrom": 10.526, "positions_angstrom": {"Al": [[4.731, 4.321, 6.031], [10.029, 1.77, 2.235], [4.187, 2.801, 8.85], [2.217, 0.901, 3.597], [5.199, 2.471, 4.135], [6.656, 0.756, 9.232], [6.947, 2.601, 7.223], [8.692, 6.925, 9.685], [1.432, 3.245, 8.46], [6.473, 5.481, 3.432], [10.299, 9.261, 8.482], [8.74, 9.766, 0.834], [1.674, 8.415, 4.365], [6.285, 8.102, 9.941], [0.696, 6.405, 8.885], [4.596, 7.042, 5.844], [10.204, 4.354, 0.437], [6.166, 5.229, 8.372], [9.162, 6.788, 2.153], [0.846, 9.377, 1.644], [2.349, 3.202, 2.201], [5.655, 9.815, 7.22], [2.357, 4.907, 0.014]], "Ge": [[6.739, 8.126, 4.321], [2.682, 8.903, 7.234], [4.54, 1.65, 1.017], [3.196, 8.061, 10.258], [3.161, 1.314, 6.45], [8.396, 3.239, 4.541], [9.268, 1.577, 9.734], [8.848, 5.284, 6.763]], "O": [[9.531, 2.72, 0.731], [9.12, 8.899, 7.278], [2.815, 1.934, 8.025], [1.924, 7.02, 3.285], [3.375, 5.507, 5.753], [2.99, 8.148, 5.63], [5.512, 4.503, 9.957], [1.272, 9.684, 7.714], [0.672, 4.716, 9.483], [7.637, 7.037, 3.089], [5.579, 3.071, 1.509], [4.806, 7.798, 0.307], [3.647, 8.215, 8.507], [5.312, 3.488, 7.653], [2.023, 0.765, 5.309], [1.259, 4.19, 1.188], [9.755, 10.356, 9.686], [9.142, 5.801, 0.569], [10.17, 0.177, 1.578], [5.363, 5.85, 6.934], [5.731, 8.465, 6.111], [3.733, 4.707, 1.201], [6.214, 0.934, 7.389], [7.889, 2.072, 8.66], [6.224, 1.191, 3.492], [9.456, 3.958, 5.792], [6.05, 5.493, 1.695], [3.907, 10.271, 6.931], [7.001, 2.637, 5.466], [8.587, 6.728, 5.784], [3.687, 1.957, 3.131], [7.909, 8.31, 0.11], [5.338, 4.239, 4.293], [9.504, 5.972, 8.227], [8.082, 9.071, 4.898], [7.886, 4.471, 3.459], [7.607, 9.972, 2.277], [2.174, 6.607, 10.149], [0.134, 8.434, 5.125], [0.849, 5.807, 5.132], [2.1, 4.49, 3.482], [5.123, 1.618, 9.806], [2.937, 2.168, 0.734], [6.952, 6.646, 9.117], [2.982, 3.989, 9.21], [5.612, 9.293, 3.512], [5.259, 0.104, 1.48], [1.63, 6.628, 7.432], [1.821, 9.736, 3.162], [10.331, 7.799, 9.481], [9.124, 1.971, 3.667], [5.561, 6.757, 4.354], [9.987, 8.283, 1.747], [1.519, 3.986, 6.886], [10.378, 5.678, 2.906], [1.158, 2.003, 2.777], [0.112, 2.213, 8.85], [4.208, 2.494, 5.656], [7.515, 4.409, 7.528], [7.777, 0.697, 0.108], [2.153, 9.226, 0.462], [6.137, 9.54, 8.921]], "P": [[1.198, 5.697, 3.619], [6.254, 10.432, 2.692], [5.241, 4.498, 0.94]], "Si": [[9.206, 8.292, 5.799], [1.867, 5.434, 6.359]]}}, "run_times": ["melt and quench on the learned potential PET-MAD-S 1.6 (with VASP's single points, to correct its pressure), 6 runs (98 to 103 atoms): 6,752 to 8,103 s each on 4 vCPUs (AMD EPYC).", "r²SCAN+rVV10 relaxation in VASP, 6 runs (98 to 103 atoms): 412 to 1,171 s each on 16 vCPUs (AMD EPYC, Intel Xeon).", "r²SCAN response to a field in VASP, 4 runs (98 to 103 atoms): 1,209 to 1,532 s each on 16 vCPUs (AMD EPYC, Intel Xeon).", "r²SCAN+rVV10 force constants in VASP, 4 runs (98 to 103 atoms): 884 to 2,025 s each on 16 vCPUs (AMD EPYC, Intel Xeon).", "r²SCAN+rVV10 elastic constants in VASP, 6 runs (98 to 103 atoms): 1,394 to 1,839 s each on 16 vCPUs (AMD EPYC, Intel Xeon).", "HSE06 levels in VASP, 4 runs (98 to 103 atoms): 186 to 255 s each on 16 vCPUs (AMD EPYC).", "r²SCAN optical spectrum in VASP, 4 runs (98 to 103 atoms): 450 to 914 s each on 16 vCPUs (AMD EPYC, Intel Xeon)."]}